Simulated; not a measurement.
{"formula": "SnO2", "space_group": "P4_2/mnm", "property": "lattice thermal conductivity", "of": {"temperature_K": 600}, "method": {"name": "the phonons' Boltzmann equation with three-phonon, four-phonon and isotope scattering, and wave-like tunnelling between branches, on forces from r²SCAN", "program": "The DFT code, phono3py 4.13 and FourPhonon 1.3, with our own scripts for the force constants", "known_error": "In our test of r²SCAN near 300 K on 44 crystals that are bonded in three dimensions, it lay typically 13% above single crystals' measured values and 50% above polycrystals', and one in ten was off by a factor of 2."}, "notes": ["The conductivity is a mean over directions, for the perfect lattice as it is at 0 K, whether or not that survives to this temperature.", "The force constants were fitted to the forces in 108 randomly displaced supercells, with Born charges found by perturbation theory with r²SCAN.", "The strongest bonds set the cubic forces' share, which says little of a loosely held atom.", "The carriers' medians are weighted by the heat that each mode carries, and that of the free path needn't be the product of the other two. These medians follow whichever modes still carry the heat, so more scattering can raise them.", "Branches are counted from the lowest at each wavevector.", "The phonons' mesh has 2,057 wavevectors, and a listed mode's share of the heat is that of all its equivalent wavevectors together. The modes nearest Γ also stand for the longer waves that the mesh misses, so their shares, and those of the lowest frequencies, depend on the mesh.", "Tunnelling between branches is in the conductivity, and is left out of the shares of the heat and of the medians. Tunnelling isn't calculated again for any figure in grains, with one isotope or without four-phonon scattering.", "The grains' walls are taken to scatter every phonon.", "Wavevectors q are in the reciprocal axes of the conventional cell.", "The values leave out spin–orbit coupling.", "The remaining notes are on the crystal's structure and ground state.", "The gap of an oxide of Zn, Cd, In or tetravalent Sn in r²SCAN is often half the real one."], "values": {"conductivity_W_per_m_K": 20, "conductivity_by_axis_W_per_m_K": {"a": 17, "b": 17, "c": 26}, "isotopically_pure_conductivity_W_per_m_K": 21, "conductivity_in_100_nm_grains_W_per_m_K": 13, "lattice_thermal_diffusivity_mm2_per_s": 6.4, "isochoric_heat_capacity_MJ_per_m3_K": 3.14, "heat_carriers": {"median_free_path_nm": 31, "median_speed_km_per_s": 3.7, "median_lifetime_ps": 7.9, "percent_of_heat_capacity_that_carries_half_the_heat": 2.4}, "frequency_below_which_heat_is_carried_cm-1": {"50%": 106, "90%": 250}, "percent_of_heat_by_frequency_cm-1": {"0 to 50": 22, "50 to 100": 24, "100 to 150": 23, "150 to 200": 15, "200 to 250": 6, "250 to 300": 5, "over 300": 5}, "percent_of_heat_by_branch": {"1": 28, "2": 21, "3": 24, "4": 7, "5": 6, "6": 3, "7 to 18": 10}, "modes_that_carry_the_most_heat": [{"branch": 3, "at": "q = (1/11, 0, 1/17)", "equivalent_wavevectors": 8, "frequency_cm-1": 63, "speed_km_per_s": 7.2, "lifetime_ps": 34, "percent_of_heat": 3.1}, {"branch": 3, "at": "q = (0, 0, 1/17)", "equivalent_wavevectors": 2, "frequency_cm-1": 48, "speed_km_per_s": 7.8, "lifetime_ps": 84, "percent_of_heat": 2.5}, {"branch": 1, "at": "q = (1/11, 0, 0)", "equivalent_wavevectors": 4, "frequency_cm-1": 24, "speed_km_per_s": 3.7, "lifetime_ps": 170, "percent_of_heat": 2.4}, {"branch": 1, "at": "q = (1/11, 0, 1/17)", "equivalent_wavevectors": 8, "frequency_cm-1": 31, "speed_km_per_s": 3.5, "lifetime_ps": 100, "percent_of_heat": 2.2}, {"branch": 3, "at": "q = (1/11, 0, 0)", "equivalent_wavevectors": 4, "frequency_cm-1": 39, "speed_km_per_s": 6.0, "lifetime_ps": 54, "percent_of_heat": 2.0}, {"branch": 1, "at": "q = (2/11, 1/11, 1/17)", "equivalent_wavevectors": 16, "frequency_cm-1": 49, "speed_km_per_s": 4.0, "lifetime_ps": 29, "percent_of_heat": 1.2}, {"branch": 2, "at": "q = (1/11, 1/11, 1/17)", "equivalent_wavevectors": 8, "frequency_cm-1": 48, "speed_km_per_s": 4.4, "lifetime_ps": 38, "percent_of_heat": 1.1}, {"branch": 1, "at": "q = (2/11, 1/11, 0)", "equivalent_wavevectors": 8, "frequency_cm-1": 47, "speed_km_per_s": 5.8, "lifetime_ps": 25, "percent_of_heat": 1.1}], "heat_capacity_weighted_anharmonic_linewidth_percent_of_frequency": 1.7, "cubic_forces_at_classical_thermal_displacements_percent_of_harmonic": 18, "four_phonon_percent_of_heat_carrying_phonons_scattering": 8, "tunnelling_percent_of_conductivity": 1}, "structure": {"cell": {"a": 4.76, "c": 3.201}, "sites": [["Sn", "2a", 0, 0, 0], ["O", "4f", 0.3059, 0.3059, 0]], "relaxed_in": "r²SCAN", "starting_structure": "a measured one from the Crystallography Open Database"}, "measured": ["The measured thermal conductivity of the lattice is 98 W/(m K), along c, at 300 K, on a single crystal, the higher of two values, the other being 55 (quoted by Toher et al., arXiv:1407.7789, 2014).", "Defects scatter too, so a real sample's value tends to lie below a perfect crystal's."], "ground_state": {"method": "r²SCAN", "program": "dft", "energy_above_hull_meV_per_atom": 0, "magnetic_order": "none"}, "notes_on_the_results": {"notes": ["The conductivity would be 9% higher without four-phonon scattering, and 1% higher in the relaxation-time approximation.", "Our own correction for the longest sound waves, which phono3py's mesh samples poorly, gives 8% of the conductivity.", "A separate calculation of its harmonic spectrum, by frozen waves, found no imaginary mode at its own wavevectors."]}, "run_times": {"this_property": ["Drawing of randomly displaced supercells: 1 s on 4 vCPUs (AMD EPYC).", "r²SCAN single point, 110 runs: from 8 s (18 atoms, 3×3×3 k-mesh) to 47 s (30 atoms, 20 k-points) on 4 vCPUs, summing to 40 min.", "r²SCAN single point, 2 runs (30 atoms, 36 k-points): 13 to 17 s each on 16 vCPUs.", "r²SCAN DFPT permittivity and Born charges with their ground state (6 atoms, 192 k-points, 768-point k-mesh for the field's response in a reduced basis): 2.8 min on 4 vCPUs (Intel Xeon).", "phono3py and FourPhonon, phonon Boltzmann transport with three-phonon scattering and randomly sampled four-phonon processes, after a fit of force constants to given forces (6 atoms, 2,057 three-phonon q-points): 4.0 min on 16 vCPUs (AMD EPYC).", "Together these used 4.1 vCPU-hours."]}}